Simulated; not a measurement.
{"formula": "Ag3VSe2S2", "space_group": "Cmm2", "property": "orbital make-up of the electronic states", "method": {"name": "r²SCAN+rVV10, with Löwdin's projections of the states", "program": "our DFT code", "known_error": "In our tests on 61 crystals, our DFT code and VASP agreed within 0.05 eV on a centre and 1 point on a share nine times in ten, but another choice of orbitals often changes a share by 10 to 60% of itself, and typically moves a centre by 0.1 eV, or by 0.3 for an early metal's d and 0.7 for a metal's p."}, "notes": ["Our DFT code projects the states on free atoms' orbitals, made orthogonal by Löwdin's method, and our own script averages over energy, so counts and shares are approximate.", "A shell's centre is the mean energy of the middle 80% of its filled states, over all its element's atoms, and its marks are the means around their 10% and 90% points. Its count includes its share of the bonds, so a formally empty shell has one too.", "Energies are from the valence-band top, and states are counted down to −12 eV, or −17 for V 3d, Se 4p and S 3p. A shell may have gaps between its marks, so its centre is a mean and needn't be a level. Weight in a distant band can pull a mark far out, and the centre too.", "The shares of the highest filled and the lowest empty state are means over any states that are degenerate with them. Those within 0.3 eV can differ, since a flatter band nearby can outweigh that state.", "The rest of the states lies in shells that aren't named, such as most elements' outer s, or in no orbital, as between the atoms. Most metals' empty p shells aren't projected on, so their neighbours' counts and shares take in part of that weight.", "These states are calculated without spin–orbit coupling, which would split Se 4p.", "The remaining notes are on the crystal's structure and ground state.", "r²SCAN+rVV10 puts Cu's and Ag's filled d levels too high, so such a compound's gap is typically 0.6 to 1.1 eV too narrow, and can close."], "values": {"filled_shells": {"Ag 4d": {"electrons_per_atom": 9.7, "centre_eV": -4.18, "lower_mark_eV": -5.5, "upper_mark_eV": -2.1}, "V 3d": {"electrons_per_atom": 3.8, "centre_eV": -2.94, "lower_mark_eV": -6.3, "upper_mark_eV": -1.7}, "Se 4p": {"electrons_per_atom": 4.6, "centre_eV": -3.05, "lower_mark_eV": -5.2, "upper_mark_eV": -0.7}, "S 3p": {"electrons_per_atom": 4.7, "centre_eV": -3.62, "lower_mark_eV": -5.6, "upper_mark_eV": -0.9}}, "shares_within_0.3_eV_of_the_valence_band_top_percent": {"Se 4p": 40, "S 3p": 30, "Ag 4d": 26, "the rest": 3}, "shares_within_0.3_eV_of_the_conduction_band_bottom_percent": {"V 3d": 72, "S 3p": 10, "Se 4p": 9, "Ag 4d": 5, "the rest": 4}, "shares_of_the_highest_filled_state_percent": {"Se 4p": 57, "Ag 4d": 25, "S 3p": 16, "the rest": 2}, "shares_of_the_lowest_empty_state_percent": {"V 3d": 81, "Ag 4d": 5, "S 3p": 5, "Se 4p": 5, "the rest": 3}}, "structure": {"cell": {"a": 8.184, "b": 8.775, "c": 5.996}, "sites": [["Ag", "2a", 0, 0, 0], ["Ag", "4c", 0.25, 0.25, 0.5033], ["V", "2a", 0, 0, 0.4994], ["Se", "4d", 0.2411, 0, 0.7286], ["S", "4e", 0, 0.2061, 0.2837]], "relaxed_in": "r²SCAN+rVV10", "starting_structure": "a calculated one from the Open Quantum Materials Database"}, "ground_state": {"method": "r²SCAN+rVV10", "program": "our DFT code", "energy_above_hull_meV_per_atom": 102, "magnetic_order": "none"}, "run_times": {"this_property": ["Our DFT code, r²SCAN+rVV10 single point with density of states (8 atoms, 5×5×5 k-mesh, 10×10×10 k-mesh for the density of states): 37 s on 16 vCPUs (AMD EPYC)."]}}